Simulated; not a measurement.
{"formula": "FrCuPuS3", "space_group": "Cmcm", "property": "relaxed structure and formation energy", "method": {"name": "r²SCAN+rVV10", "program": "dft", "known_error": "On compounds of Pa to Cm in our tests, with or without rVV10, it missed over 50 measured formation enthalpies by 0.07 to 0.08 eV per atom and 147 volumes by 2.2% on average."}, "notes": ["DFT took every step of the relaxation. No distortion of lower symmetry was looked for, except any that an order of spins or orbitals brings, so the crystal may be unstable against one.", "The values with spin–orbit coupling rest on a further run, with no atom moved and the spins started along c. All the others leave it out. With Pa to Cm we haven't tested the coupling's effect on the formation energy against measurement, and it can differ much between functionals and between programs.", "The hull is built from a list of measured and predicted phases of these elements, in the same method. Most of those were relaxed by a learned potential and then loosely by DFT, which in a few left the potential's cell as it was.", "The density takes Pu's mass number as 244.", "A label such as S1 counts that element's sites, in the structure's order.", "Our list of phases has no other structure of this formula, so none was compared.", "Nearly all the compounds of Fr from which the hull is built are copies of like elements' compounds, so a missing competing phase is likelier than usual.", "A partly filled 5f shell has several states in r²SCAN, and a calculation can end in one that is up to 0.1 eV per atom above the lowest, with another gap and another ranking of the magnetic orders.", "The moments on plutonium are the spins alone, without the orbital moment, which opposes the spin and is usually as large or larger. The real moments on plutonium, and their order, may be quite different, or they may vanish. With five 5f electrons plutonium's real moment is about 1 μB at most, and with six it is zero, so a larger spin here doesn't mean a larger real moment.", "Francium and plutonium have no stable isotopes, so this crystal is radioactive.", "r²SCAN+rVV10 can choose the wrong magnetic order, or give one to a crystal that really has none."], "caution": "Some of these results are doubtful; see the notes after them.", "values": {"formation_energy_eV_per_atom": -1.5, "energy_above_hull_meV_per_atom": 0, "band_gap_eV": 0.27, "gap_is_direct": false, "least_direct_gap_eV": 0.48, "density_g_per_cm3": 6.54, "volume_Å3_per_atom": 26.52, "magnetic_order": "ferromagnetic", "kind_of_order_is_decided_in_this_method": false, "net_moment_μB_per_formula_unit": 4.0, "formation_energy_with_spin_orbit_eV_per_atom": -1.51, "band_gap_with_spin_orbit_eV": 0.23, "dimensions_of_bonding": 3, "is_polar": false, "nearest_neighbours_Å": {"Cu–S": 2.29, "Pu–S": 2.69, "Fr–S": 3.55}, "neighbours": {"Fr": "8 S (2 at 3.55, 4 at 3.63 and 2 at 3.75 Å)", "Cu": "4 S (2 at 2.29 and 2 at 2.39 Å) [CuS₄ tetrahedron, angles 106 to 119°]", "Pu": "6 S (2 at 2.69 and 4 at 2.70 Å) [PuS₆ octahedron, angles 84 to 96°]", "S1": "2 Cu at 2.39 Å (114° apart), 2 Pu at 2.69 Å and 2 Fr at 3.55 Å", "S2": "1 Cu at 2.29 Å, 2 Pu at 2.70 Å and 3 Fr (2 at 3.63 and 1 at 3.75 Å)"}, "shortest_distances_of_other_pairs_Å": {"Cu–Pu": 3.31}, "lowest_mixture_of_other_formulas": [{"formula": "Fr2Pu3S6", "space_group": "C2/m", "share_of_atoms": 0.611, "formation_energy_eV_per_atom": -1.9, "structure_is_by_analogy": true}, {"formula": "FrCu3S3", "space_group": "Pm-3n", "share_of_atoms": 0.389, "formation_energy_eV_per_atom": -0.59, "structure_is_by_analogy": true}], "energy_above_that_mixture_meV_per_atom": -109}, "structure": {"cell": {"a": 4.007, "b": 15.414, "c": 10.302}, "sites": [["Fr", "4c", 0, 0.26, 0.25], ["Cu", "4c", 0, 0.5351, 0.25], ["Pu", "4a", 0, 0, 0], ["S", "4c", 0, 0.9504, 0.25], ["S", "8f", 0, 0.3893, 0.5588]], "relaxed_in": "r²SCAN+rVV10", "before_relaxation": {"source": "a guess, made by putting other elements into another crystal's structure, with its cell estimated from like compounds, by learned potentials and a fit to DFT's volumes", "space_group": "Cmcm", "cell": {"a": 4.051, "b": 15.546, "c": 10.411}, "sites": [["Fr", "4c", 0, 0.2593, 0.25], ["Cu", "4c", 0, 0.5345, 0.25], ["Pu", "4a", 0, 0, 0], ["S", "4c", 0, 0.9494, 0.25], ["S", "8f", 0, 0.3892, 0.5594]]}}, "notes_on_the_results": {"notes": ["Another state ties with parallel spins, which are shown by convention.", "Through its 4 S, Cu shares edges with 4 Pu, and corners with 2 Cu (Cu–S–Cu 114°). Through its 6 S, Pu shares edges with 4 Cu and 2 Pu, and corners with 2 Pu (Pu–S–Pu 147°). That count leaves out Fr.", "The formation energy is relative to bcc Fr (a calculated form, as the solid has never been made), fcc Cu, distorted δ-Pu (not its usual form, antiferromagnetic in r²SCAN+rVV10, unlike the real metal) and orthorhombic S₈.", "The relaxed crystal is itself among the listed phases, one built by analogy with a form of CsCuNpS₃.", "The magnetic order is undecided, since the lowest states are too close to rank with confidence.", "The band gap is indirect, from Γ to the zone-boundary point k = (0.5, 0.5, 0). Both edges of the gap belong to the majority spin. The least direct gap within one spin lies at a point near k = (0.22, 0, 0). r²SCAN puts the filled 5f levels of plutonium too high and the empty ones too low, so the real gap may be much wider than r²SCAN's. Here k is in the reciprocal axes of the conventional cell.", "Spin–orbit coupling changes the gap by at most a third, and on average narrows the direct gaps by under a third of the least one, so the bands are taken not to be inverted by it."]}, "run_times": {"relaxation_and_ground_state": ["r²SCAN+rVV10 single point, 4 runs (12 atoms, spin-polarised): from 88 s (40 k-points, light settings) to 4.5 min (48 k-points, light settings) on 4 vCPUs (Intel Xeon), summing to 9.7 min.", "r²SCAN+rVV10 single point, 12 runs (spin-polarised): from 28 s (24 atoms, 24 k-points, light settings) to 14 min (48 atoms, 36 k-points, light settings) on 16 vCPUs, summing to 50 min.", "r²SCAN+rVV10 relaxation (12 atoms, 81 k-points, spin-polarised, 6 steps): 2.6 min on 16 vCPUs (Intel Xeon).", "r²SCAN+rVV10 single point with band energies, 3 runs (12 atoms, spin-polarised): from 48 s (40 k-points, bands at 16 k-points) to 4.5 min (120 k-points, bands at 27 k-points) on 16 vCPUs (Intel Xeon), summing to 9.1 min.", "r²SCAN+rVV10+SOC single point with band energies, 2 runs (12 atoms, 40 k-points): 9.2 min (bands at 16 k-points) and 13 min (with a search for the band edges over many further k-points) on 16 vCPUs (Intel Xeon).", "Together these used 23 vCPU-hours."]}}